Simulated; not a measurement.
{"formula": "MnNi5", "space_group": "P4/mmm", "property": "electric field gradients and quadrupole couplings", "method": {"name": "r²SCAN", "program": "our DFT code", "known_error": "In our tests on 74 crystals, none a known magnet or with a U, 83 quadrupole couplings lay typically 10% from the measured ones, but small ones can be far off, and in four salts with nearly degenerate d orbitals Fe's Mössbauer splittings were mostly 1.6 to 3 times too large."}, "notes": ["The gradients are for atoms at rest. Vzz is the tensor's principal value of largest size. A coupling is the size of eQVzz/h, for the isotope's tabulated quadrupole moment Q (Stone, IAEA, INDC(NDS)-0833, 2021). A site's number counts its element's sites in the structure's order.", "The remaining notes are on the crystal's structure and ground state.", "r²SCAN can give a metal moments that are too large, or that the real one lacks, and can choose the wrong order."], "caution": "Some of these results are doubtful; see the notes after them.", "structure": {"cell": {"a": 2.503, "c": 10.479}, "sites": [["Mn", "1a", 0, 0, 0], ["Ni", "1d", 0.5, 0.5, 0.5], ["Ni", "2g", 0, 0, 0.3379], ["Ni", "2h", 0.5, 0.5, 0.1746]], "relaxed_in": "r²SCAN", "starting_structure": "a calculated one from the Alexandria database"}, "values": {"sites": {"Mn": {"Vzz_1e21_V_per_m2": -2.19, "asymmetry": 0.0, "Vzz_axis": "along c", "isotope": "55Mn", "quadrupole_coupling_size_MHz": 17.5, "highest_NQR_line_MHz": 5.25}, "Ni1": {"Vzz_1e21_V_per_m2": 1.21, "asymmetry": 0.45, "isotope": "61Ni", "quadrupole_coupling_size_MHz": 4.73, "highest_NQR_line_MHz": 2.44}, "Ni2": {"Vzz_1e21_V_per_m2": -1.53, "asymmetry": 0.0, "isotope": "61Ni", "quadrupole_coupling_size_MHz": 5.99, "highest_NQR_line_MHz": 3.0}, "Ni3": {"Vzz_1e21_V_per_m2": 1.78, "asymmetry": 0.42, "isotope": "61Ni", "quadrupole_coupling_size_MHz": 6.98, "highest_NQR_line_MHz": 3.59}}}, "ground_state": {"method": "r²SCAN", "program": "our DFT code", "energy_above_hull_meV_per_atom": 80, "magnetic_order": "ferrimagnetic", "kind_of_order_is_decided_in_this_method": false}, "notes_on_the_results": {"notes": ["By Löwdin's projections, Mn's d orbitals hold 5.65 electrons, and dxy + dx²−y² − (dxz + dyz)/2 − dz² is −0.02, with z along the axis of Vzz. These counts move charge from anions to cations, so they compare only between sites with like neighbours, and to about 0.03 electron. A positive imbalance makes Vzz more positive, but uneven p orbitals, which aren't counted, often outweigh it.", "The gradient at Ni1, Ni2 and Ni3 is less sure than the known error says. In our repeats of gradients over 0.3 × 10²¹ V/m² that passed our other checks, our DFT code's and VASP's sizes differed by over a quarter at 17 of 48 sites of Ni and 12 of 44 of Ir, against 4% of all others.", "At Ni1, Ni2 and Ni3, a coarser mesh of k-points may change the gradient by up to a quarter, or by 0.04 × 10²¹ V/m² where it is small.", "The gradients are those of the magnetic state, whose order, uneven filling of the orbitals or slight distortion can give a site a gradient or an asymmetry that the structure's symmetry forbids. Where it makes a site's atoms differ, the largest is given. Vzz runs from −0.10 to +1.21 at Ni1, from −1.53 to +0.68 at Ni2 and from +1.41 to +1.78 at Ni3. An NQR line leaves out the hyperfine field of that order, which would split it.", "The remaining notes are on the crystal's structure and ground state.", "Another structure of this formula, one from Alexandria in space group Cmmm, lies 73 meV per atom below the crystal.", "The magnetic order is undecided, since the lowest states are too close to rank with confidence.", "In its magnetic order, a distortion shifts atoms by up to 0.04 Å, which is averaged out in the structure that is given."]}, "run_times": {"this_property": ["Our DFT code, r²SCAN single point with electric field gradients, 2 runs (24 atoms, spin-polarised): 68 s (400 k-points) and 2.7 min (676 k-points) on 16 vCPUs (AMD EPYC).", "Our DFT code, r²SCAN single point (24 atoms, 392 k-points, spin-polarised): 4.2 min on 16 vCPUs (Intel Xeon).", "Together these used 2.2 vCPU-hours."]}}